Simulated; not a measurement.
{"formula": "CsGaMo2O8", "space_group": "P-3m1", "property": "electric field gradients and quadrupole couplings", "method": {"name": "r²SCAN", "program": "dft", "known_error": "In our tests on 74 crystals, 83 quadrupole couplings of various elements lay typically 10% from the measured ones, and within 25% four times in five, though small ones can be far off."}, "notes": ["The gradients are for atoms at rest. Vzz is the tensor's principal value of largest size. A coupling is the size of eQVzz/h, for the isotope's tabulated quadrupole moment Q (Stone, IAEA, INDC(NDS)-0833, 2021). A site's number counts its element's sites in the structure's order.", "The remaining notes are on the crystal's structure and ground state.", "In a wide-gap oxide of Ti, V, Nb, Ta, Mo or W, the gap in r²SCAN is typically 0 to 15% below the measured edge of absorption, by our tests."], "structure": {"cell": {"a": 5.665, "c": 8.052}, "sites": [["Cs", "1a", 0, 0, 0], ["Ga", "1b", 0, 0, 0.5], ["Mo", "2d", "1/3", "2/3", 0.29], ["O", "2d", "1/3", "2/3", 0.0761], ["O", "6i", 0.1608, 0.8392, 0.3569]], "relaxed_in": "r²SCAN", "starting_structure": "a calculated one from the Open Quantum Materials Database"}, "values": {"sites": {"Cs": {"Vzz_1e21_V_per_m2": -3.27, "asymmetry": 0.0, "isotope": "133Cs", "quadrupole_coupling_size_MHz": 0.271, "highest_NQR_line_MHz": 0.058}, "Ga": {"Vzz_1e21_V_per_m2": -0.24, "asymmetry": 0.0, "Vzz_axis": "along c", "isotope": "69Ga", "quadrupole_coupling_size_MHz": 0.979, "highest_NQR_line_MHz": 0.489}, "Mo": {"Vzz_1e21_V_per_m2": 2.81, "asymmetry": 0.0, "isotope": "95Mo", "quadrupole_coupling_size_MHz": 1.5, "highest_NQR_line_MHz": 0.449}, "O1": {"Vzz_1e21_V_per_m2": 1.21, "asymmetry": 0.0, "isotope": "17O", "quadrupole_coupling_size_MHz": 0.75, "highest_NQR_line_MHz": 0.225}, "O2": {"Vzz_1e21_V_per_m2": 5.27, "asymmetry": 0.26, "isotope": "17O", "quadrupole_coupling_size_MHz": 3.26, "highest_NQR_line_MHz": 0.966}}}, "ground_state": {"method": "r²SCAN", "program": "dft", "energy_above_hull_meV_per_atom": 0, "magnetic_order": "none"}, "notes_on_the_results": {"notes": ["By Löwdin's projections, Ga's p orbital along the axis of Vzz holds 0.44 electrons, and the two across it 0.42 each on average. These counts move charge from anions to cations, so they compare only between sites with like neighbours, and to about 0.03 electron. In our tests an imbalance of under 0.2 electron followed the gradient poorly."]}, "run_times": {"this_property": ["r²SCAN single point with electric field gradients (12 atoms, 240 k-points): 15 s on 4 vCPUs (Intel Xeon).", "r²SCAN single point (12 atoms, 240 k-points): 19 s on 4 vCPUs (Intel Xeon).", "Together these used 2.3 vCPU-minutes."]}}